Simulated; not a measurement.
{"formula": "Li2PbNpCl8", "space_group": "P-1", "property": "Mössbauer parameters", "of": {"nucleus": "237Np"}, "method": {"name": "r²SCAN", "program": "dft", "known_error": "In our tests its isomer shifts missed 6 measured ones by 6 mm/s on average, of a range of 92."}, "notes": ["The parameters are for atoms at rest. They are calculated with harder PAW data than usual. Velocities are for the γ ray of 59.54 keV. They are calculated without the U, on the structure and in the magnetic order that r²SCAN+U gave. The coupling is eQVzz, for the ground level's tabulated quadrupole moment Q of +3886 mb (Stone, IAEA, INDC(NDS)-0833, 2021).", "The isomer shift is against NpAl₂, from the density at the nucleus by a straight line that is fitted to the measured shifts of 6 sites. So few sites, of which only one is in a metal, make the known error itself unsure. The one of Np(VI) was missed by 16 mm/s when it was left out of the fit. We haven't compared this nucleus's calculated couplings with measured ones.", "Spin–orbit coupling is left out, which can move the gradients at and beside Pb and Np. In our tests it moved some heavy elements' by next to nothing, and Bi's in Bi₂Se₃ by over half.", "The gradients are those of the magnetic state, whose order, uneven filling of the orbitals or slight distortion can give a site a gradient or an asymmetry that the structure's symmetry forbids.", "The remaining notes are on the crystal's structure and ground state.", "The ground state's moments on neptunium are the spins alone, without the orbital moments that spin–orbit coupling brings. The real moments on neptunium, and their order, may be quite different, or they may vanish.", "r²SCAN+U can choose the wrong magnetic order, or give one to a crystal that really has none."], "caution": "The crystal's structure or ground state is in some doubt; see the notes after the results.", "structure": {"cell": {"a": 6.456, "b": 6.687, "c": 8.524, "alpha": 71.95, "beta": 90.04, "gamma": 79.47}, "sites": [["Li", "2i", 0.4601, 0.3612, 0.1752], ["Pb", "1a", 0, 0, 0], ["Np", "1b", 0, 0, 0.5], ["Cl", "2i", 0.1175, 0.2274, 0.6711], ["Cl", "2i", 0.1146, 0.2467, 0.2132], ["Cl", "2i", 0.369, 0.7544, 0.556], ["Cl", "2i", 0.4056, 0.7331, 0.0524]], "relaxed_in": "r²SCAN+U (U = 1 eV on Np)", "starting_structure": "a calculated one from the Alexandria database"}, "values": {"sites": {"Np": {"isomer_shift_mm_per_s": -4, "quadrupole_coupling_mm_per_s": null}}}, "ground_state": {"method": "r²SCAN+U", "program": "dft", "energy_above_hull_meV_per_atom": 28, "magnetic_order": "ferromagnetic", "kind_of_order_is_decided_in_this_method": false}, "notes_on_the_results": {"notes": ["At Np the calculation gives a quadrupole coupling eQVzz of +33.23 mm/s, from Vzz = +17.0 at 86° to its shortest bond (to Cl) and η = 0.24, with Vzz in 10²¹ V/m².", "No quadrupole coupling is given as a value, since the f shell may be partly filled, and this calculation can't be relied on for which of its orbitals are filled.", "No hyperfine field is given, since at Np it usually comes mostly from the 5f electrons' orbital moment, which needs spin–orbit coupling.", "The remaining notes are on the crystal's structure and ground state.", "The magnetic order is undecided, since the lowest states are too close to rank with confidence.", "The electrons with a U may settle in several states, and this is the lowest that a search found in this cell."]}, "run_times": {"this_property": ["r²SCAN single point (12 atoms, 36 k-points, spin-polarised): 97 s on 4 vCPUs (Intel Xeon).", "r²SCAN single point (12 atoms, 120 k-points, spin-polarised): 46 s on 16 vCPUs (Intel Xeon).", "r²SCAN single point with electric field gradients (12 atoms, 120 k-points, spin-polarised, 800 eV cutoff): 1.9 min on 16 vCPUs (Intel Xeon).", "Together these used 50 vCPU-minutes."]}}